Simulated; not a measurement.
{"formula": "Mg2IrZn2", "space_group": "C2/c", "property": "plasma frequency and Fermi velocity", "method": {"name": "r²SCAN", "program": "The DFT code and BoltzTraP2 26.3.1", "known_error": "In our tests on 28 metals, its plasma frequencies missed the measured ones by 13% in the median and were mostly too high, most of all in the magnets Fe and FeSn, at 1.7 and 2.6 times the measured."}, "notes": ["BoltzTraP2 interpolated the bands from 7866 irreducible k-points. The sums over the Fermi surface are at 300 K, without spin–orbit coupling. The plasma frequency is Drude's, unscreened. All electrons are taken to have one mean free path λ, which isn't calculated. Correlations that make electrons heavier are left out."], "structure": {"cell": {"a": 9.692, "b": 4.846, "c": 7.053, "beta": 110.46}, "sites": [["Mg", "8f", 0.1957, 0.1362, 0.1424], ["Ir", "4e", 0, 0.8159, 0.25], ["Zn", "8f", 0.081, 0.3298, 0.4404]], "relaxed_in": "r²SCAN", "starting_structure": "a calculated one from the Alexandria database"}, "values": {"plasma_frequency_eV": 4.23, "rms_fermi_velocity_1e5_m_per_s": 5.37, "resistivity_times_mean_free_path_1e-16_ohm_m2": 16.2, "lowest_plasma_frequency_eV": 3.19, "highest_plasma_frequency_eV": 4.73, "resistivity_times_mean_free_path_along_best_axis_1e-16_ohm_m2": 13.4, "resistivity_times_mean_free_path_along_worst_axis_1e-16_ohm_m2": 23.9}, "ground_state": {"method": "r²SCAN", "program": "dft", "energy_above_hull_meV_per_atom": 102, "magnetic_order": "none"}, "notes_on_the_results": {"notes": ["The plasma frequency is 4.73 eV at 16° from c, 4.61 along b and 3.19 at 16° from the normal to the bc plane, with a root mean square of 4.23. On their own k-mesh, these sums have 0.37 states per eV and atom at the Fermi level.", "The resistivity times λ is 13.4 × 10⁻¹⁶ Ω m² along b, 14.7 at 20° from c and 23.9 at 2° from [101], with a harmonic mean of 16.2."]}, "run_times": {"this_property": ["r²SCAN single point with band energies, 13 runs (10 atoms, 288 k-points): from 8 s (bands at 138 k-points) to 43 s (bands at 1,967 k-points) on 16 vCPUs, summing to 4.7 min.", "BoltzTraP2, band interpolation and Boltzmann transport, 4 runs (10 atoms, 5 bands): from 5 s (138 irreducible k-points) to 47 s (2,806 irreducible k-points) on 4 vCPUs (AMD EPYC), summing to 67 s.", "BoltzTraP2, band interpolation and Boltzmann transport (10 atoms, 5 bands, 7,866 irreducible k-points): 2.9 min on 32 vCPUs (AMD EPYC).", "Together these used 2.9 vCPU-hours."]}}